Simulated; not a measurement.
{"formula": "C16H8F8I4S2", "space_group": "P-1", "property": "orbital make-up of the electronic states", "method": {"name": "r²SCAN+rVV10, with Löwdin's projections of the states", "program": "our DFT code", "known_error": "In our tests on 61 crystals, our DFT code and VASP agreed within 0.05 eV on a centre and 1 point on a share nine times in ten, but another choice of orbitals often changes a share by 10 to 60% of itself, and typically moves a centre by 0.1 eV, or by 0.3 for an early metal's d and 0.7 for a metal's p."}, "notes": ["Our DFT code projects the states on free atoms' orbitals, made orthogonal by Löwdin's method, and our own script averages over energy, so counts and shares are approximate.", "A shell's centre is the mean energy of the middle 80% of its filled states, over all its element's atoms, and its marks are the means around their 10% and 90% points. Its count includes its share of the bonds, so a formally empty shell has one too.", "Energies are from the valence-band top, and states are counted down to −12 eV. A shell may have gaps between its marks, so its centre is a mean and needn't be a level. Weight in a distant band can pull a mark far out, and the centre too.", "The shares of the highest filled and the lowest empty state are means over any states that are degenerate with them. Those within 0.3 eV can differ, since a flatter band nearby can outweigh that state.", "The rest of the states lies in shells that aren't named, such as most elements' outer s, or in no orbital, as between the atoms.", "These states are calculated without spin–orbit coupling, which would split I 5p.", "The remaining notes are on the crystal's structure and ground state.", "In a crystal of molecules, the gap in r²SCAN+rVV10 was typically 35 to 45% narrower than by G₀W₀ in our tests."], "caution": "Some of these results are doubtful; see the notes after them.", "values": {"filled_shells": {"C 2p": {"electrons_per_atom": 2.6, "centre_eV": -5.56, "lower_mark_eV": -10.0, "upper_mark_eV": -1.1}, "H 1s": {"electrons_per_atom": 0.7, "centre_eV": -5.65, "lower_mark_eV": -10.3, "upper_mark_eV": -2.2}, "S 3p": {"electrons_per_atom": 4.0, "centre_eV": -2.43, "lower_mark_eV": -6.6, "upper_mark_eV": -0.2}, "I 5p": {"electrons_per_atom": 4.8, "centre_eV": -1.74, "lower_mark_eV": -4.7, "upper_mark_eV": -0.5}, "F 2p": {"electrons_per_atom": 5.2, "centre_eV": -6.33, "lower_mark_eV": -9.5, "upper_mark_eV": -3.5}}, "shares_within_0.3_eV_of_the_valence_band_top_percent": {"S 3p": 33, "I 5p": 33, "C 2p": 25, "H 1s": 3, "F 2p": 2, "the rest": 4}, "shares_within_0.3_eV_of_the_conduction_band_bottom_percent": {"I 5p": 35, "C 2p": 26, "F 2p": 7, "S 3p": 1, "the rest": 29}, "shares_of_the_highest_filled_state_percent": {"I 5p": 37, "S 3p": 31, "C 2p": 26, "F 2p": 2, "H 1s": 1, "the rest": 3}, "shares_of_the_lowest_empty_state_percent": {"I 5p": 32, "C 2p": 24, "F 2p": 8, "H 1s": 1, "S 3p": 1, "the rest": 34}}, "structure": {"cell": {"a": 6.364, "b": 8.273, "c": 11.491, "alpha": 65.5, "beta": 91.24, "gamma": 81.39}, "sites": [["C", "2i", 0.0656, 0.2724, 0.0396], ["C", "2i", 0.0874, 0.6763, 0.2008], ["C", "2i", 0.0942, 0.3916, 0.8114], ["C", "2i", 0.1161, 0.7956, 0.9723], ["C", "2i", 0.1699, 0.3644, 0.9334], ["C", "2i", 0.1904, 0.7693, 0.0944], ["C", "2i", 0.2633, 1.0095, 0.4503], ["C", "2i", 0.3348, 0.1834, 0.4348], ["H", "2i", 0.1398, 0.0364, 0.3739], ["H", "2i", 0.1992, 0.2783, 0.439], ["H", "2i", 0.1987, 0.9463, 0.5427], ["H", "2i", 0.4009, 0.2466, 0.3428], ["S", "2i", 0.4719, 0.8445, 0.4371], ["I", "2i", 0.2499, 0.5293, 0.6509], ["I", "2i", 0.2781, 0.9316, 0.8131], ["F", "2i", 0.1433, 0.2529, 0.1549], ["F", "2i", 0.1643, 0.6567, 0.3159], ["F", "2i", 0.3424, 0.4286, 0.9507], ["F", "2i", 0.3607, 0.8363, 0.1117]], "relaxed_in": "r²SCAN+rVV10", "starting_structure": "a measured one from the Crystallography Open Database"}, "ground_state": {"method": "r²SCAN+rVV10", "program": "our DFT code", "energy_above_hull_meV_per_atom": 344, "magnetic_order": "none"}, "notes_on_the_results": {"notes": ["What a shell has below the lowest energy that is counted, as in the 2s bands of N, O and F, is left out, so its count can be short. That limit may run through a band here, so the marks and centres of H 1s may depend on it.", "The remaining notes are on the crystal's structure and ground state.", "Its volume ends 5% smaller than in the measured structure from which it began. The calculation leaves out thermal and zero-point expansion."]}, "run_times": {"this_property": ["Our DFT code, r²SCAN+rVV10 single point with density of states (38 atoms, 48 k-points, 378-point k-mesh for the density of states): 99 s on 16 vCPUs (AMD EPYC)."]}}